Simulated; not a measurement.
{"formula": "ScIrB4", "space_group": "Pbam", "property": "Mössbauer parameters", "of": {"nucleus": "193Ir"}, "method": {"name": "r²SCAN", "program": "dft", "known_error": "These runs use's own PAW data, which differ from the ground state's."}, "notes": ["Spin–orbit coupling is left out, which can move the gradients at and beside Ir. In our tests it moved some heavy elements' by next to nothing, and Bi's in Bi₂Se₃ by over half."], "values": {"sites": {"Ir": {"isomer_shift_mm_per_s": 0.02, "quadrupole_splitting_mm_per_s": -0.6, "Vzz_1e21_V_per_m2": -3.68, "asymmetry": 0.57, "Vzz_axis": "along c"}}}, "structure": {"cell": {"a": 5.853, "b": 11.358, "c": 3.451}, "sites": [["Sc", "4g", 0.1331, 0.1486, 0], ["Ir", "4g", 0.1463, 0.402, 0], ["B", "4h", 0.0232, 0.6945, 0.5], ["B", "4h", 0.1148, 0.5485, 0.5], ["B", "4h", 0.1335, 0.9711, 0.5], ["B", "4h", 0.2022, 0.8118, 0.5]], "relaxed_in": "r²SCAN", "starting_structure": "a calculated one from the Alexandria database"}, "ground_state": {"method": "r²SCAN", "program": "dft", "energy_above_hull_meV_per_atom": 15, "magnetic_order": "none"}, "notes_on_the_results": {"notes": ["The parameters are for atoms at rest. Velocities are for the γ ray of 73 keV. The splitting has the sign of eQVzz, for the ground level's tabulated quadrupole moment Q of +751 mb (Stone, IAEA, INDC(NDS)-0833, 2021).", "By Löwdin's projections in the DFT code, Ir's d orbitals hold 7.71 electrons, and dxy + dx²−y² − (dxz + dyz)/2 − dz² is +0.21, with z along the axis of Vzz. These counts move charge from anions to cations, so they compare only between sites with like neighbours, and to about 0.03 electron. A positive imbalance makes Vzz more positive, but uneven p orbitals, which aren't counted, often outweigh it.", "The isomer shift is against Ir metal, from the density at the nucleus by a straight line that is fitted to the measured shifts of 7 sites. So few sites make the known error itself unsure, and five of them are complex ions, which we calculated in salts of our own choice."]}, "run_times": {"this_property": ["r²SCAN single point with electric field gradients (24 atoms, 832 k-points): 2.3 min on 4 vCPUs (Intel Xeon).", "r²SCAN single point with electric field gradients on a coarser k-mesh as a check (24 atoms, 360 k-points): 27 s on 4 vCPUs (Intel Xeon).", "r²SCAN single point (24 atoms, 360 k-points): 17 s on 16 vCPUs (AMD EPYC).", "Together these used 15 vCPU-minutes."]}}